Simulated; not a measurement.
{"formula": "ErPdSb", "space_group": "F-43m", "property": "the elastic constants, and the bulk, shear and Young's moduli", "method": {"name": "small strains, starting from the crystal as relaxed in optB86b-vdW", "program": "VASP 6.6.1", "run_in": "optB86b-vdW", "as_run": ["VASP strained the relaxed crystal, in optB86b-vdW."], "in_general": "The cell is strained slightly along each independent direction, its atoms are relaxed, and the elastic constants are read from the stresses, in the ground state's own method and magnetic order. The moduli are Hill's means for a dense polycrystal at 0 K. They say how a perfect crystal gives at first, and nothing of when it yields or breaks. Our DFT code, VASP or ABINIT gives the forces and stresses, and our own scripts fit the constants to them. Outside our DFT code they also relax the atoms, and they correct VASP's stress for its cutoff.", "caveats": ["Our PAW files hold the 4f electrons of Er in the core, as those of a trivalent ion, so its 4f moments and levels are left out unless a method treats that shell by name."]}, "notes": ["VASP strained the relaxed crystal, in optB86b-vdW."], "values": {"bulk_modulus_in_GPa": 99, "shear_modulus_in_GPa": 47, "Young's_modulus_in_GPa": 122}, "structure": {"cell": {"a": 6.509}, "sites": [["Er", "4a", 0, 0, 0], ["Pd", "4c", 0.25, 0.25, 0.25], ["Sb", "4b", 0.5, 0.5, 0.5]], "relaxed_in": "optB86b-vdW", "starting_structure": "a calculated one from the Materials Project"}, "notes_on_the_results": {"notes": ["Elastic constants in GPa (atoms relaxed under strains of about 1%): C₁₁ = 154, C₁₂ = 70.8, C₄₄ = 50.7.", "A polycrystal, by Hill's mean: bulk modulus 98.7 GPa, shear modulus 46.9 GPa, Young's modulus 122 GPa, Poisson's ratio 0.29."]}, "run_times": {"this_calculation": ["The learned potential PET-OMat, finite-difference Hessian to precondition DFT's relaxation, 2 runs (3 atoms): 17 to 18 s each on 4 vCPUs (AMD EPYC).", "VASP, optB86b-vdW relaxation in a fixed cell for the elastic constants, 2 runs (3 atoms, 16×16×16 k-mesh, 2 steps): 5.1 to 5.3 min each on 16 vCPUs.", "Together these used 2.8 vCPU-hours."]}}